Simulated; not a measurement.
{"formula": "KMn(CN)3", "space_group": "P2_1/c", "property": "effective masses", "method": {"name": "r²SCAN without spin–orbit coupling or phonons, as the bare bands' conductivity masses, averaged over each edge's carriers at 300 K", "program": "The DFT code and BoltzTraP2 26.3.1", "known_error": "We have no test on magnets, whose masses depend strongly on the functional."}, "notes": ["A carrier's mass is the harmonic mean over directions.", "The distance to the next band is the least at one k-point, among the states within 0.1 eV of the edge.", "A density-of-states mass is that of one band with both spins which would hold as many carriers.", "The moments are held in their order, which a real crystal may have lost at 300 K. Another order, even of nearly the same energy, can halve or double a heavy mass.", "Coordinates of k are in the reciprocal axes of the conventional cell.", "The remaining notes are on the crystal's structure and ground state.", "r²SCAN can choose the wrong magnetic order, or give one to a crystal that really has none."], "caution": "Some of these results are doubtful; see the notes after them.", "structure": {"cell": {"a": 6.777, "b": 7.376, "c": 11.997, "beta": 123.34}, "sites": [["K", "4e", 0.2178, 0.0769, 0.7447], ["Mn", "2a", 0, 0, 0], ["Mn", "2d", 0.5, 0, 0.5], ["C", "4e", 0.2384, 0.1485, 0.4646], ["C", "4e", 0.3182, 0.7202, 0.9611], ["C", "4e", 0.3836, 0.0179, 0.3137], ["N", "4e", 0.0807, 0.2414, 0.4434], ["N", "4e", 0.205, 0.648, 0.4378], ["N", "4e", 0.3122, 0.032, 0.2002]], "relaxed_in": "r²SCAN", "starting_structure": "a measured one from the Crystallography Open Database"}, "values": {"electron_mass_mₑ": 2.0, "electron_masses_by_direction_mₑ": {"at 8° from the normal to the ab plane": 1.5, "along b": 2.1, "at 8° from a": 2.8}, "electron_density_of_states_mass_mₑ": 2.0, "effective_density_of_conduction_states_at_300_K_per_cm3": 7.1e+19, "conduction_bottom_at": "zone-boundary point k = (0.5, 0, 0)", "distance_to_the_next_conduction_band_of_its_spin_eV": 0.0, "distance_to_the_conduction_bottom_of_the_other_spin_eV": 2.25, "hole_mass_mₑ": 2.0, "hole_masses_by_direction_mₑ": {"at 15° from [10−1]": 1.8, "along b": 2.0, "at 21° from [101]": 2.5}, "hole_density_of_states_mass_mₑ": 1.2, "effective_density_of_valence_states_at_300_K_per_cm3": 3.3e+19, "valence_top_at": "Γ", "distance_to_the_next_valence_band_of_its_spin_eV": 0.09, "distance_to_the_valence_top_of_the_other_spin_eV": 0.79}, "ground_state": {"method": "r²SCAN", "program": "dft", "energy_above_hull_meV_per_atom": 138, "magnetic_order": "ferrimagnetic", "kind_of_order_is_decided_in_this_method": false}, "notes_on_the_results": {"notes": ["The gap of these bands, 0.28 eV, is well under HSE06's, 1.99, but HSE06 can overstate the gaps of such compounds, so either may be the nearer.", "The real crystal may be a metal, without these band edges.", "The remaining notes are on the crystal's structure and ground state.", "The magnetic order is undecided, since the lowest states are too close to rank with confidence.", "Against the structure on which the magnetic orders were first compared, the lowest one's relaxation strains the crystal by up to 3.0% and shifts atoms by up to 0.08 Å.", "Calculated moments can open a gap as narrow as this crystal's in one that is really a metal, as r²SCAN's do in TaSe₂, though a real gap may also be wider."]}, "run_times": {"this_property": ["r²SCAN single point with band energies, 6 runs (32 atoms, 90 k-points, spin-polarised): from 48 s (bands at 33 k-points) to 1.9 min (bands at 320 k-points) on 16 vCPUs (AMD EPYC), summing to 8.1 min.", "BoltzTraP2, band interpolation and Boltzmann transport (32 atoms, 6 bands, 512 irreducible k-points): 11 s on 4 vCPUs (AMD EPYC).", "Together these used 2.2 vCPU-hours."]}}